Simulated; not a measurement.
{"formula": "Zr3Au2Zn7", "space_group": "R-3m", "property": "plasma frequency and Fermi velocity", "method": {"name": "r²SCAN", "program": "The DFT code and BoltzTraP2 26.3.1", "known_error": "In our tests on 28 metals, its plasma frequencies missed the measured ones by 13% in the median and were mostly too high, most of all in the magnets Fe and FeSn, at 1.7 and 2.6 times the measured."}, "notes": ["BoltzTraP2 interpolated the bands from 826 irreducible k-points. The sums over the Fermi surface are at 300 K, without spin–orbit coupling. The plasma frequency is Drude's, unscreened. All electrons are taken to have one mean free path λ, which isn't calculated. Correlations that make electrons heavier are left out.", "These are the figures of the magnetic order that is given, and can change much with that order.", "The remaining notes are on the crystal's structure and ground state.", "r²SCAN can give a metal moments that are too large, or that the real one lacks, and can choose the wrong order."], "values": {"plasma_frequency_eV": 3.76, "rms_fermi_velocity_1e5_m_per_s": 4.21, "resistivity_times_mean_free_path_1e-16_ohm_m2": 15.6, "lowest_plasma_frequency_eV": 3.63, "highest_plasma_frequency_eV": 4.01, "resistivity_times_mean_free_path_along_best_axis_1e-16_ohm_m2": 13.8, "resistivity_times_mean_free_path_along_worst_axis_1e-16_ohm_m2": 16.7, "spin_polarisation_of_current_percent": -11}, "structure": {"cell": {"a": 5.194, "c": 25.62}, "sites": [["Zr", "3a", 0, 0, 0], ["Zr", "6c", 0, 0, 0.1453], ["Au", "6c", 0, 0, 0.3353], ["Zn", "3b", 0, 0, 0.5], ["Zn", "18h", 0.1633, 0.8367, 0.2469]], "relaxed_in": "r²SCAN", "starting_structure": "a calculated one from the Alexandria database"}, "ground_state": {"method": "r²SCAN", "program": "dft", "energy_above_hull_meV_per_atom": 34, "magnetic_order": "ferromagnetic"}, "notes_on_the_results": {"notes": ["The plasma frequency is 3.63 eV in the ab plane and 4.01 along c, with a root mean square of 3.76.", "The resistivity times λ is 16.7 × 10⁻¹⁶ Ω m² in the ab plane and 13.8 along c, with a harmonic mean of 15.6.", "The mean plasma frequency is 2.52 eV for the majority spin and 2.80 eV for the minority spin, which add in squares. In these sums the two spins have 0.19 and 0.32 states per eV and atom, with root-mean-square velocities of 4.64 and 3.94 × 10⁵ m/s. With one relaxation time, the current's spin polarisation is 11%, in favour of the minority spin."]}, "run_times": {"this_property": ["r²SCAN single point with band energies, 7 runs (12 atoms, 1,024 k-points, spin-polarised): from 17 s (bands at 132 k-points) to 97 s (bands at 826 k-points) on 16 vCPUs, summing to 5.9 min.", "BoltzTraP2, band interpolation and Boltzmann transport, 4 runs (12 atoms): from 8 s (13 bands, 48 irreducible k-points) to 16 s (14 bands, 826 irreducible k-points) on 4 vCPUs (Intel Xeon), summing to 42 s.", "Together these used 98 vCPU-minutes."]}}